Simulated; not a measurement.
{"material": "amorphous Hf₉₄Ti₆ oxide", "nominal_atomic_percent": {"Hf": 31.33, "O": 66.67, "Ti": 2.0}, "how_its_cells_were_made": "The learned potential PET-MAD-S 1.6 cooled 6 melts of about 99 atoms (starting temperature 4300 to 4500 K) at 95 to 280 K/ps, with its pressure corrected to DFT's, to 45% of their starting temperature, and then to 300 K in a few ps. VASP, in r²SCAN+rVV10 without spin, then relaxed each glass's atoms and volume at 0 K. Springs kept the hot anions from pairing. So fast a quench leaves more disorder than a real glass has, and the composition may really crystallise or unmix.", "cell": "Number 4 of 6. One cell's values scatter about the glass's.", "atoms_in_the_cell": {"Hf": 31, "O": 66, "Ti": 2}, "structure": {"method": "A learned potential's quench, last relaxed in r²SCAN+rVV10 by our DFT code.", "cubic_cell_side_angstrom": 10.699, "positions_angstrom": {"Hf": [[0.01, 0.48, 10.64], [3.08, 1.03, 4.99], [5.38, 4.6, 8.26], [9.42, 6.32, 5.74], [9.04, 9.68, 7.42], [2.16, 2.78, 8.36], [3.79, 4.84, 5.6], [4.32, 3.18, 0.08], [0.14, 6.16, 2.12], [0.13, 7.95, 9.56], [3.51, 5.34, 2.38], [6.25, 0.29, 0.86], [7.66, 0.33, 4.84], [5.22, 10.39, 7.73], [8.61, 2.37, 2.09], [5.21, 9.25, 3.33], [7.67, 5.81, 3.02], [5.29, 7.37, 0.56], [5.4, 2.77, 3.49], [7.45, 7.09, 8.43], [1.87, 10.32, 7.86], [7.45, 3.79, 5.77], [3.25, 10.23, 0.07], [1.7, 2.53, 1.82], [9.33, 4.34, 8.33], [2.19, 7.74, 4.7], [7.85, 1.53, 8.97], [1.38, 5.79, 7.42], [3.94, 7.37, 8.15], [8.59, 9.04, 1.66], [6.21, 7.56, 5.53]], "O": [[6.25, 3.69, 9.95], [8.74, 3.15, 9.92], [7.45, 3.76, 3.62], [8.15, 2.75, 7.43], [8.48, 5.78, 9.79], [5.2, 6.26, 6.67], [1.84, 7.23, 8.69], [3.75, 3.15, 2.12], [10.07, 9.79, 2.96], [5.74, 6.48, 9.34], [7.38, 5.84, 5.11], [8.82, 4.39, 1.61], [2.89, 6.7, 6.39], [1.37, 1.53, 3.65], [4.47, 1.17, 0.52], [6.27, 0.41, 9.5], [1.46, 4.57, 2.11], [1.79, 0.54, 1.07], [8.8, 8.39, 8.99], [2.71, 5.75, 4.19], [0.61, 4.11, 8.54], [6.65, 1.96, 4.98], [4.55, 0.74, 6.31], [2.35, 2.97, 10.54], [10.48, 2.13, 1.24], [3.59, 0.26, 8.96], [3.51, 5.34, 8.36], [9.47, 4.4, 6.19], [9.61, 5.82, 3.81], [2.0, 1.32, 6.76], [5.07, 4.81, 3.67], [4.25, 8.2, 4.72], [6.64, 5.79, 1.21], [5.94, 8.43, 7.67], [7.36, 0.21, 7.14], [4.23, 7.25, 2.22], [4.01, 8.35, 10.0], [9.52, 10.43, 5.56], [1.67, 9.88, 4.85], [9.39, 0.36, 8.9], [6.65, 7.62, 3.46], [0.59, 6.93, 5.7], [6.34, 9.57, 5.13], [10.06, 6.31, 7.86], [7.44, 5.21, 7.61], [7.12, 10.29, 2.79], [10.03, 9.3, 0.33], [3.43, 9.16, 7.28], [1.03, 1.24, 9.06], [9.14, 1.45, 3.74], [4.76, 9.57, 1.37], [6.5, 2.2, 1.77], [0.24, 9.18, 7.58], [4.19, 2.94, 8.71], [8.92, 7.17, 1.93], [6.92, 8.74, 0.52], [1.46, 9.58, 9.85], [5.54, 3.83, 6.4], [2.24, 4.05, 6.6], [8.35, 0.76, 0.65], [0.3, 6.6, 0.22], [1.32, 7.48, 2.9], [4.51, 0.52, 3.57], [4.19, 5.22, 0.48], [8.16, 7.87, 6.49], [3.72, 2.88, 4.71]], "Ti": [[7.67, 4.64, 0.16], [0.11, 0.12, 4.14]]}}, "density": {"method": "The volume that VASP's r²SCAN+rVV10 gave after the learned potential's quench.", "known_error": "It was 4% from the measured density (root mean square) in 45 oxide glasses and dense films.", "g_per_cm3": 9.06}, "thermal_conductivity": {"method": "Calculated by the harmonic theory of Allen and Feldman, in r²SCAN+rVV10 without spin, by our plane-wave PAW DFT code. That relaxed the cell's atoms again at its volume, to 0.003 eV/Å, and found its force constants by perturbation theory, at 500 eV and Γ. They were interpolated to 4×4×4 wavevectors, with the long-ranged forces of the Born charges. A mode's diffusivity sums its couplings to the others by the heat flux, and we gave that sum's delta function a Gaussian's standard deviation of 1.2 meV, which is four spacings of the lower half of the modes. The modes have Bose–Einstein statistics, and the structure is frozen at every temperature. Anharmonicity, the long free paths of sound waves, any electrons' heat and a film's interfaces are left out.", "known_error": "It usually reads low, and it failed its check on films. For about 55 bulk oxide glasses at room temperature, it gave a median 0.8 of the measured value, and 0.65 to 1.1 for eight in ten. About a quarter of those were measured as diffusivities, which we multiplied by our own heat capacities. For 19 oxide and nitride films the median was 0.8 too, but that range was 0.5 to 1.6, and it predicted the changes between one laboratory's films no better than assuming none. In–Zn and In–Ga–Zn oxides read 0.45 to 0.75, and no oxide of Hf or Zr could be checked. Other temperatures are nearly unchecked, and the cold values can be much lower still, as Si₃N₄'s was at 100 K.", "at_300_k_w_per_m_k": 0.826, "along_x_y_and_z_at_300_k_w_per_m_k": [0.851, 0.804, 0.825], "by_temperature_w_per_m_k": {"100 K": 0.393, "150 K": 0.549, "200 K": 0.671, "250 K": 0.761, "300 K": 0.826, "400 K": 0.908, "500 K": 0.954, "600 K": 0.981}}, "dielectric_response": {"method": "Perturbation theory in r²SCAN+rVV10 by our DFT code, on a shifted 2×2×2 mesh, with the ions' part from the harmonic modes at Γ. One soft mode can dominate that part in a cell.", "known_error": "These weren't themselves checked against measurements. In 356 oxide cells both constants were a median 2% above those of a method in VASP, whose static constant erred by about 25% against measured oxides. That one was 1.6 to 1.8 times too high for five of nine films with much La or Zr, and only 0.4 to 0.6 of the four highest measured constants, those of Nb₂O₅, SrTa₂O₆, LaLuO₃ and a bismuth borate.", "electronic_dielectric_constant": 4.4, "static_dielectric_constant": 18.9, "mean_born_charges_e": {"Hf": 4.97, "O": -2.47, "Ti": 4.59}}, "notes_on_the_results": {"remarks": ["2 of the 6 melts showed Bragg peaks at first, and ended amorphous only when cooled again, faster."]}, "run_times": ["r²SCAN+rVV10 relaxation, perturbation theory with a field and Allen–Feldman sums in our DFT code (99 atoms): 672 s on 16 vCPUs (AMD EPYC)."]}